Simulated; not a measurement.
{"formula": "SrPtGa2", "space_group": "Cmcm", "property": "relaxed structure and formation energy", "method": {"name": "r²SCAN", "program": "our DFT code", "known_error": "On alloys and other crystals with few anions or none in our tests, it missed measured formation enthalpies by 0.05 eV per atom and volumes by 1.5% on average. Its competing phases and elements may have used any of our builds. Put on one zero, their energies agreed within 0.13 meV per atom in nine of ten, but about one magnetic run in fifty ended in another state."}, "notes": ["A learned potential took the relaxation's first steps, and DFT finished it. No distortion of lower symmetry was looked for, except any that an order of spins or orbitals brings, so the crystal may be unstable against one.", "The values with spin–orbit coupling rest on a further run, with no atom moved. All the others leave it out. In our tests on six compounds, our DFT code and VASP differed by 0.01 eV per atom on average in the coupling's effect on the formation energy.", "The hull is built from a list of measured and predicted phases of these elements, in the same method. Most of those were relaxed by a learned potential and then loosely by DFT, which in a few left the potential's cell as it was.", "In our tests the cohesive energies of 22 transition metals missed by 0.4 eV per atom on average, and a compound carries its elements' errors in proportion.", "The states at the Fermi level are averaged over about 0.1 eV.", "The formation energy is relative to fcc Sr (ferromagnetic in r²SCAN, unlike the real metal; the moments lower that metal by about 8 meV per Sr atom), fcc Pt and α-Ga."], "structure": {"cell": {"a": 4.201, "b": 11.272, "c": 7.323}, "sites": [["Sr", "4c", 0, 0.0549, 0.25], ["Pt", "4c", 0, 0.7809, 0.25], ["Ga", "8f", 0, 0.3313, 0.0575]], "relaxed_in": "r²SCAN", "before_relaxation": {"source": "a calculated one from the Alexandria database", "space_group": "Cmcm", "cell": {"a": 4.248, "b": 11.298, "c": 7.331}, "sites": [["Sr", "4c", 0, 0.0574, 0.25], ["Pt", "4c", 0, 0.7808, 0.25], ["Ga", "8f", 0, 0.3372, 0.0577]]}}, "values": {"formation_energy_eV_per_atom": -0.81, "energy_above_hull_meV_per_atom": 25, "cohesive_energy_eV_per_atom": 4.1, "band_gap_eV": 0.0, "states_at_fermi_level_per_eV_per_atom": 0.43, "unenhanced_sommerfeld_coefficient_mJ_per_K2_per_mol_of_atoms": 1.0, "density_g_per_cm3": 8.09, "volume_Å3_per_atom": 21.67, "magnetic_order": "none", "formation_energy_with_spin_orbit_eV_per_atom": -0.8, "band_gap_with_spin_orbit_eV": 0.0, "states_at_fermi_level_with_spin_orbit_per_eV_per_atom": 0.42, "dimensions_of_bonding": 3, "is_polar": false, "nearest_neighbours_Å": {"Pt–Ga": 2.58, "Sr–Pt": 3.09}, "neighbours": {"Sr": "3 Pt (1 at 3.09 and 2 at 3.30 Å), 10 Ga (4 at 3.34, 2 at 3.42 and 4 at 3.57 Å) and 2 Sr at 3.86 Å", "Pt": "6 Ga (2 at 2.58 and 4 at 2.59 Å) and 3 Sr (1 at 3.09 and 2 at 3.30 Å)", "Ga": "3 Pt (1 at 2.58 and 2 at 2.59 Å), 3 Ga (1 at 2.82 and 2 at 2.91 Å) and 5 Sr (2 at 3.34, 1 at 3.42 and 2 at 3.57 Å)"}, "lowest_mixture_of_other_formulas": [{"formula": "Sr2Pt3Ga5", "space_group": "Ibam", "share_of_atoms": 0.625, "formation_energy_eV_per_atom": -0.857, "structure_is_from": "Alexandria"}, {"formula": "SrGa2", "space_group": "P6/mmm", "share_of_atoms": 0.188, "formation_energy_eV_per_atom": -0.602, "structure_is_from": "the Materials Project"}, {"formula": "SrPtGa", "space_group": "P2_13", "share_of_atoms": 0.188, "formation_energy_eV_per_atom": -0.92, "structure_is_from": "Alexandria"}], "energy_above_that_mixture_meV_per_atom": 11}, "notes_on_the_results": {"notes": ["The crystal lies 25 meV per atom above another structure of this formula, one built by analogy with a form of SrNiGe₂, in space group Cmcm too but with its atoms arranged differently. That structure has a formation energy of −0.835 eV per atom and 21.9 Å³ per atom, and is listed with 8 atoms in its primitive cell. On its own mesh of k-points, that structure's gap is zero in r²SCAN.", "The relaxed crystal is itself among the listed phases, one built by analogy with a form of SrPtIn₂.", "No moments survive from a start with parallel spins."]}, "run_times": {"relaxation_and_ground_state": ["The learned potential PET-MAD, first guess at the structure, which DFT may not use (8 atoms): 16 s on 4 vCPUs (AMD EPYC).", "Our DFT code, r²SCAN single point, 4 runs (8 atoms): from 6 s (240 k-points, light settings) to 20 s (540 k-points) on 4 vCPUs (AMD EPYC), summing to 53 s.", "Our DFT code, r²SCAN relaxation, 2 runs (8 atoms, 5 steps): 10 s (240 k-points) and 13 s (540 k-points) on 16 vCPUs (AMD EPYC).", "Our DFT code, r²SCAN single point with band energies (8 atoms, 300 k-points, bands at 244 k-points): 9 s on 16 vCPUs (AMD EPYC).", "Our DFT code, r²SCAN single point with density of states (8 atoms, 108 k-points, 864-point k-mesh for the density of states): 24 s on 4 vCPUs (AMD EPYC).", "Our DFT code, r²SCAN+SOC single point with density of states (8 atoms, 108 k-points, 864-point k-mesh for the density of states): 26 s on 16 vCPUs (AMD EPYC).", "Together these used 22 vCPU-minutes."]}}